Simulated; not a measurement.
{"material": "amorphous Ni₈₂P₁₁Zr₇", "nominal_atomic_percent": {"Ni": 82.0, "P": 11.0, "Zr": 7.0}, "how_its_cells_were_made": "The learned potential PET-MAD-S 1.6 cooled 6 melts of about 100 atoms (starting temperature 1600 to 1800 K) at 18 to 19 K/ps, with its pressure corrected to DFT's, to 45% of their starting temperature, and then to 300 K in a few ps. VASP, in r²SCAN at one k-point, with collinear spin from a ferromagnetic start, then relaxed each glass's atoms and volume at 0 K. So fast a quench leaves more disorder than a real glass has, and the composition may really crystallise or unmix.", "cell": "Number 4 of 6. One cell's values scatter about the glass's.", "atoms_in_the_cell": {"Ni": 80, "P": 10, "Zr": 7}, "structure": {"method": "A learned potential's quench, relaxed in r²SCAN by VASP.", "cubic_cell_side_angstrom": 10.359, "positions_angstrom": {"Ni": [[5.67, 5.53, 0.93], [9.58, 10.26, 3.87], [1.78, 8.43, 1.51], [5.35, 10.12, 3.39], [4.75, 6.58, 8.33], [5.65, 4.48, 9.19], [6.31, 7.81, 3.41], [8.35, 1.11, 0.64], [5.01, 2.28, 3.21], [8.35, 7.02, 7.22], [5.75, 1.0, 7.81], [9.49, 8.73, 5.69], [6.35, 5.48, 6.85], [2.3, 4.51, 1.45], [2.47, 2.24, 9.67], [7.12, 6.4, 9.26], [10.13, 3.63, 5.68], [9.85, 7.51, 1.3], [0.26, 7.65, 7.58], [1.24, 4.32, 9.52], [4.04, 9.38, 1.11], [0.8, 8.76, 9.73], [2.53, 7.11, 4.41], [3.4, 1.57, 6.97], [3.8, 3.5, 5.15], [2.0, 0.15, 0.52], [2.45, 2.85, 3.24], [10.09, 2.15, 3.8], [4.41, 9.22, 8.3], [3.44, 1.04, 4.49], [4.89, 6.15, 4.72], [2.22, 6.15, 8.09], [10.22, 4.94, 0.97], [5.31, 3.36, 7.02], [6.78, 2.49, 9.87], [9.51, 1.15, 5.94], [10.29, 5.16, 7.6], [0.74, 8.53, 3.6], [9.51, 6.28, 9.51], [1.4, 6.47, 0.13], [4.37, 4.51, 2.86], [9.31, 3.01, 9.84], [8.81, 7.94, 3.47], [7.59, 2.95, 6.3], [7.9, 9.72, 2.25], [4.58, 9.92, 6.02], [6.47, 10.09, 9.69], [3.04, 9.29, 3.34], [8.35, 1.29, 8.36], [7.99, 4.29, 8.39], [7.92, 4.75, 0.37], [7.8, 9.4, 7.33], [3.15, 7.83, 9.87], [5.57, 1.62, 5.39], [0.4, 4.27, 3.28], [6.13, 3.99, 4.59], [7.6, 6.29, 4.84], [7.44, 7.2, 1.3], [8.44, 4.04, 4.17], [3.48, 1.13, 1.97], [3.56, 5.37, 10.07], [4.41, 3.13, 0.75], [1.92, 4.77, 6.01], [5.49, 7.79, 10.29], [10.19, 9.94, 1.56], [1.58, 2.13, 5.39], [1.15, 6.37, 2.56], [8.76, 5.71, 2.63], [6.13, 7.88, 6.11], [6.54, 3.51, 1.91], [1.41, 0.58, 3.19], [3.59, 7.57, 6.47], [5.97, 1.05, 1.35], [10.33, 0.75, 9.74], [10.15, 9.98, 7.72], [4.22, 0.71, 9.85], [3.1, 3.86, 8.0], [2.14, 0.12, 8.48], [7.42, 9.6, 4.8], [8.88, 3.25, 1.96]], "P": [[6.1, 9.1, 1.48], [8.47, 4.93, 6.35], [7.36, 0.83, 6.3], [6.33, 8.16, 8.25], [4.07, 5.29, 6.63], [4.52, 8.34, 4.59], [6.47, 5.56, 3.02], [4.64, 2.58, 8.94], [2.25, 8.37, 7.98], [2.43, 4.99, 3.82]], "Zr": [[3.81, 6.92, 2.06], [1.63, 9.84, 5.77], [8.63, 8.85, 9.8], [0.79, 2.31, 1.28], [7.53, 1.62, 3.56], [10.35, 6.37, 5.06], [0.63, 2.41, 7.79]]}}, "density": {"method": "The volume that VASP's r²SCAN gave after the learned potential's quench.", "known_error": "Against 31 measured amorphous metals it was 3% high on average, and its root-mean-square error in a change was 9%.", "g_per_cm3": 8.43}}